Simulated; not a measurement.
{"formula": "Cs3H2I", "space_group": "P-3m1", "property": "electric field gradients and quadrupole couplings", "method": {"name": "r²SCAN+rVV10", "program": "dft", "known_error": "In our tests on 74 crystals, 83 quadrupole couplings of various elements lay typically 10% from the measured ones, and within 25% four times in five, though small ones can be far off."}, "notes": ["The gradients are for atoms at rest. Vzz is the tensor's principal value of largest size. A coupling is the size of eQVzz/h, for the isotope's tabulated quadrupole moment Q (Stone, IAEA, INDC(NDS)-0833, 2021). A site's number counts its element's sites in the structure's order.", "Spin–orbit coupling is left out, which can move the gradients at and beside I. In our tests it moved some heavy elements' by next to nothing, and Bi's in Bi₂Se₃ by over half.", "Our tests had no ²H.", "The remaining notes are on the crystal's structure and ground state.", "The gap in r²SCAN+rVV10 is typically 20 to 30% too narrow, by our tests."], "values": {"sites": {"Cs1": {"Vzz_1e21_V_per_m2": 6.91, "asymmetry": 0.0, "isotope": "133Cs", "quadrupole_coupling_size_MHz": 0.574, "highest_NQR_line_MHz": 0.123}, "Cs2": {"Vzz_1e21_V_per_m2": -0.59, "asymmetry": 0.0, "isotope": "133Cs", "quadrupole_coupling_size_MHz": 0.049, "highest_NQR_line_MHz": 0.01}, "H": {"Vzz_1e21_V_per_m2": -0.023, "asymmetry": 0.0, "isotope": "2H", "quadrupole_coupling_size_MHz": 0.0016, "highest_NQR_line_MHz": 0.0012}, "I": {"Vzz_1e21_V_per_m2": 6.62, "asymmetry": 0.0, "Vzz_axis": "along c", "isotope": "127I", "quadrupole_coupling_size_MHz": 110, "highest_NQR_line_MHz": 33.0}}}, "structure": {"cell": {"a": 4.784, "c": 11.718}, "sites": [["Cs", "1a", 0, 0, 0], ["Cs", "2d", "1/3", "2/3", 0.2834], ["H", "2d", "1/3", "2/3", 0.8584], ["I", "1b", 0, 0, 0.5]], "relaxed_in": "r²SCAN+rVV10", "starting_structure": "a calculated one from the Open Quantum Materials Database"}, "ground_state": {"method": "r²SCAN+rVV10", "program": "dft", "energy_above_hull_meV_per_atom": 46, "magnetic_order": "none"}, "notes_on_the_results": {"notes": ["By Löwdin's projections, I's p orbital along the axis of Vzz holds 1.74 electrons, and the two across it 1.80 each on average. These counts move charge from anions to cations, so they compare only between sites with like neighbours, and to about 0.03 electron. In our tests an imbalance of under 0.2 electron followed the gradient poorly."]}, "run_times": {"this_property": ["r²SCAN+rVV10 single point with electric field gradients (6 atoms, 243 k-points): 9 s on 4 vCPUs (Intel Xeon).", "r²SCAN+rVV10 single point (6 atoms, 243 k-points): 11 s on 4 vCPUs (Intel Xeon).", "Together these used 80 vCPU-seconds."]}}